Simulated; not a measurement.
{"defect": "interstitial O", "place": "2.7 Å into the amorphous Al₂O₃ from interface 2, bixbyite In₂O₃(001) over amorphous Al₂O₃", "stack": "amorphous Al₂O₃ on bixbyite In₂O₃(001)", "series": ["interstitial O in a stack of amorphous Al₂O₃ on bixbyite In₂O₃(001), by its depth at interface 2, bixbyite In₂O₃(001) over amorphous Al₂O₃"], "model": "The clean cell has 230 atoms and is 10.2 × 10.2 Å in the plane. It repeats 15 Å of bixbyite In₂O₃ and 12 Å of amorphous Al₂O₃, with no vacuum. The periodic stack has 15 Å of bixbyite In₂O₃(001), at its own lattice, and 12 Å of amorphous Al₂O₃, with two abrupt interfaces and no hydrogen. The glass was melted and quenched between the crystal's faces, with springs to keep the crystal whole, on the learned potential NEP89, and then annealed on the learned potential PET-MAD, while a restraint kept the layers from polarising along the normal. This one was chosen from 8 that r²SCAN relaxed, by their energies, gaps, built-in fields and odd coordinations. r²SCAN aged it by keeping whichever of 140 local disturbances lowered it, and relaxed its atoms and its period. It is one model of many possible local structures. The disorder of so small a cell leaves a built-in field of about 0.5 V/nm in the film, in HSE06, which shifts its levels with depth.", "method": "Plane-wave PAW DFT in our DFT code, with waves that fade out about a cutoff of 510 eV and end at 561, the one k-point (¼, ¼, ¼) and 0.01 eV of Gaussian smearing. The meta-GGA r²SCAN and the screened hybrid HSE06 each relaxed all the atoms, at a fixed lattice. The learned potential PET-MAD, which knows no charge, relaxed 76 starts near this site and proposed 31 forms. Rough neutral single points, and then the relaxed states' orbitals, suggested which charges could be stable with the Fermi level between about 0.1 and 4.2 eV on HSE06's scale below. No charge past ±4 was tried, nor past ±2 in a cell that differs from the clean one only by an O atom or an added H. r²SCAN relaxed the likeliest forms, and some that were built by rule, with the charge +2, +1, 0, −1 or −2. In each charge that it held, it also relaxed any new form among the lowest two that another learned potential found from those forms and 32 or more distortions. That search had two rounds, whose starts and forms are counted together, repeats included. The second had more and other distortions, and handed up to twice as many forms to r²SCAN. In the end each charge's Gaussian was moved across the layers from the defect's centre, by its fitted dipole over that charge and by 4 Å at most. The dipole was fitted again there, and that correction is the one used unless it gave a lower energy. The forms were then ranked again. HSE06 relaxed the lowest of them and further starts, with the charge +2, +1, 0, −1 or −2. Each charge's lowest state was then solved again, in every functional, with a free spin and a search for lower electronic states. A charge counts only if it stays at the defect. Its periodic images are removed by this study's own solution of Komsa and Pasquarello's model, with a Gaussian charge and a fitted dipole between layers of calculated permittivity, lined up at the far atoms. As a check, HSE06 relaxed each state again in a cell of twice the area, without that search. A layer's band edges are calculated apart, in the same functional on a k-mesh, and lined up by the potential at its inner atoms. They are the bulk material's, and lack a thin layer's confinement, though a monolayer's are those of the lone sheet. A crystal's have r²SCAN's shift from spin–orbit coupling, which nothing else has, and a glass's lie in the tails of its bands. No energy has vibrations or temperature.", "known_errors": "Against 10 measured levels of dangling bonds at Si and SiC under SiO₂, HSE06 was 0.58 eV off on average (28% of the gap). That failed our check, as it did no better between like cases than predicting no change. On Si its +1/0 levels were on average 0.31 eV too low (28%), and its 0/−1 levels 0.13 eV too high (12%). On SiC those of a C adatom over a second-layer C, which may not be the measured centre, were 2.01 eV too high (62%). Against 46 measured levels of main-group defects in bulk crystals, placed in the middle of such stacks' channels, HSE06 gave a value for 43, and was 0.13 eV off on average (7% of the gap). That missed our marks, but beat predicting no change between like cases. Against 24 measured levels of transition metals placed likewise, HSE06 was 0.18 eV off on average (13% of the gap). That passed our check. Against 9 measured levels in insulators, which are less surely assigned, HSE06 gave a value for 7, and was 0.54 eV off on average (8% of the insulator's calculated gap), mostly too low. That missed our marks, but beat predicting no change between like cases. Against 36 measured valence offsets at insulators, HSE06 was 0.73 eV off on average (36% of their size), mostly too low. That missed our marks, but beat predicting no change between like cases. HSE06's isotropic hyperfine couplings were a median of 22% from 9 measured ones. That missed our marks, but beat predicting no change between like cases. A 4×4 k-mesh moved r²SCAN's formation energies of seven defects by up to 0.03 eV (about 1%) in a stack on Si that is 12 Å wide, and a Si vacancy's by 0.18 eV (about 5%) in one of 11 Å. The search for forms had one round unless the method says two, and it can miss a lower one, above all in a glass. After one round, a harder search put some charge over 0.1 eV lower in r²SCAN in 18 of 70 random defects, by 0.55 eV on average (19% of those formation energies) and up to 1.3. After two, a third round did so in 8 of 50 others, by 0.47 eV on average (23% of those formation energies) and up to 1.0. A state with fewer than two unpaired electrons had our DFT code's light search for lower electronic states, and its standard one lowered none of 180 such states. In 139 defects, VASP's r²SCAN levels on the same structures differed by 0.02 eV on average (0.8% of the first layer's HSE06 gap).", "notes": ["In HSE06 these atoms have left their sites in the clean stack, by up to 2.2 Å: in charge −2, Al154. The energies and levels of such a charge include that rearrangement.", "In HSE06's charge −1 the added atom has displaced one of the stack's own, which leaves O186 as the interstitial. The place given is that one's, but the near atoms are centred on the added atom.", "In HSE06's charge −2 the added atom has pushed one of the stack's own over 2 Å away. The place given is the added atom's, and the trap may lie several Å from it.", "A cell of twice the area moves HSE06's energy of charge +2 by +0.18 eV, so the values aren't converged to better than that.", "In a cell of twice the area, charge −1 and −2 relaxed to other bonds, which is part of its change there.", "The defect may have further levels in its own layer's wider gap, since a charge whose orbital lies in the bands of bixbyite In₂O₃ can't be kept on it here.", "A level within about 1 eV of an edge of amorphous Al₂O₃ may be that of a carrier which the glass traps by itself, beside the defect.", "In charge +2 it lies 0.4 Å into the amorphous Al₂O₃ from interface 2, bixbyite In₂O₃(001) over amorphous Al₂O₃.", "In charge +1 it lies 0.4 Å into the amorphous Al₂O₃ from interface 2, bixbyite In₂O₃(001) over amorphous Al₂O₃.", "In charge −1 it lies 4.4 Å into the amorphous Al₂O₃ from interface 2, bixbyite In₂O₃(001) over amorphous Al₂O₃.", "In charge −2 it lies 0.6 Å into the amorphous Al₂O₃ from interface 2, bixbyite In₂O₃(001) over amorphous Al₂O₃.", "In HSE06 the valence band of amorphous Al₂O₃ reaches into the gap of bixbyite In₂O₃, to 0.35 eV, so a level or a Fermi level under that lies in that band.", "At a level outside the gap of bixbyite In₂O₃, one of the two charges would in time give its carrier to those bands. It stays at the defect here, since this thin cell's gap is wider or its own atoms hold it."], "conventions": "Edges, levels and orbitals count from each functional's own valence edge of bixbyite In₂O₃, where that layer comes nearest to the defect. A formation energy has the Fermi level there, and exchanges atoms with O₂ molecules. Atoms keep their numbers in the clean stack. The near atoms' places count from the defect's centre, with z across the layers. Each is at its periodic image nearest that, so a bond may cross the cell's edge. An IAO charge is an atom's charge in our DFT code's intrinsic atomic orbitals. A distortion includes any shift of whole layers against each other, which so small a cell can exaggerate.", "band_edges_eV": {"HSE06": {"bixbyite In₂O₃": {"valence": 0.0, "conduction": 2.6}, "amorphous Al₂O₃": {"valence": 0.35, "conduction": 5.79}}, "HISS": {"bixbyite In₂O₃": {"valence": 0.0, "conduction": 3.55}, "amorphous Al₂O₃": {"valence": 0.28, "conduction": 6.79}}, "TASK": {"bixbyite In₂O₃": {"valence": 0.0, "conduction": 2.67}, "amorphous Al₂O₃": {"valence": 0.42, "conduction": 6.53}}, "r²SCAN": {"bixbyite In₂O₃": {"valence": 0.0, "conduction": 1.67}, "amorphous Al₂O₃": {"valence": 0.45, "conduction": 4.82}}, "G₀W₀ from HSE06, in the bulk crystal, on HSE06's scale, with no like correction to the defect's levels": {"known_error": "G₀W₀'s edges aren't shown to be better than the hybrids'. It has no vertex terms or vibrations, its gap of Si is 1.41 eV, or 26% over the 1.12 measured at room temperature, and a start from r²SCAN made seven crystals' gaps 6 to 15% narrower.", "bixbyite In₂O₃": {"valence": -0.86, "conduction": 2.54}}}, "lowest held charges as the Fermi level rises through the gap of bixbyite In₂O₃": {"HSE06": ["+2 (with carriers in a trap beside the site)", "0"], "HISS": ["+2 (with carriers in a trap beside the site)", "0", "−2"], "TASK": ["+2 (with carriers in a trap beside the site)", "0", "−1", "−2"], "r²SCAN": ["+2 (with carriers in a trap beside the site)", "0"]}, "U = E(q+1) + E(q−1) − 2E(q), in eV, by q": {"−1": {"HSE06": -0.38, "HISS": -0.74, "TASK": 0.73}}, "to_add_to_HSE06's_formation_energies_eV": {"with O from amorphous Al₂O₃ that is in equilibrium with the element Al": 5.0}, "agreement_of_the_functionals": {"formation_energies_of_one_sign": "4 of 5"}, "run_times": ["r²SCAN relaxation in our DFT code (230 atoms): 73 s on 16 vCPUs (AMD EPYC).", "search of the defect's forms with the learned potential PET-MAD, 2 runs (231 atoms): 296 to 313 s each on 16 vCPUs (AMD EPYC, Intel Xeon).", "r²SCAN single point with a search for lower states in our DFT code (230 atoms): 100 s on 16 vCPUs (AMD EPYC).", "r²SCAN rough single points on the proposed forms in our DFT code, 8 runs (231 atoms): 96 to 151 s each on 16 vCPUs (AMD EPYC 9755, Intel Xeon 6975P-C, Intel Xeon Platinum 8488C).", "r²SCAN relaxation in our DFT code, 45 runs (230 to 231 atoms): 10 to 30 s each on one H100.", "relaxations with a learned potential, and not DFT, 8 runs (231 atoms): 9 to 24 s each on one shared H100.", "r²SCAN single point with a search for lower states in our DFT code, 6 runs (231 atoms): 10 to 13 s each on one H100.", "HSE06 relaxation in our DFT code (230 atoms): 186 s on 16 vCPUs (AMD EPYC).", "HSE06 single point with a search for lower states in our DFT code (230 atoms): 371 s on 32 vCPUs (AMD EPYC).", "HSE06 relaxation in our DFT code, 13 runs (231 to 461 atoms): 14 to 84 s each on one H100.", "HSE06 single point with a search for lower states in our DFT code, 8 runs (231 atoms): 29 to 64 s each on one H100.", "HISS single point with a search for lower states in our DFT code, 5 runs (231 atoms): 42 to 64 s each on one H100.", "HISS single point with a search for lower states in our DFT code (230 atoms): 462 s on 32 vCPUs (AMD EPYC).", "TASK single point with a search for lower states in our DFT code, 5 runs (231 atoms): 11 to 12 s each on one H100.", "TASK single point with a search for lower states in our DFT code (230 atoms): 94 s on 16 vCPUs (AMD EPYC).", "HSE06 relaxation in our DFT code (460 atoms): 26 s on one H200."]}